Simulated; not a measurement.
{"formula": "KTlV2O6", "space_group": "C2/c", "property": "relaxed structure and formation energy", "method": {"name": "r²SCAN", "program": "our DFT code", "known_error": "On oxides and halides in our tests, it missed measured formation enthalpies by 0.07 eV per atom and volumes by 1% on average. Its competing phases and elements may have used any of our builds. Put on one zero, their energies agreed within 0.13 meV per atom in nine of ten, but about one magnetic run in fifty ended in another state."}, "notes": ["A learned potential took the relaxation's first steps, and DFT finished it. No distortion of lower symmetry was looked for, except any that an order of spins or orbitals brings, so the crystal may be unstable against one.", "The values with spin–orbit coupling rest on a further run, with no atom moved. All the others leave it out. In our tests on six compounds, our DFT code and VASP differed by 0.01 eV per atom on average in the coupling's effect on the formation energy.", "The hull is built from a list of measured and predicted phases of these elements, in the same method. Most of those were relaxed by a learned potential and then loosely by DFT, which in a few left the potential's cell as it was.", "In our tests the cohesive energies of 22 transition metals missed by 0.4 eV per atom on average, and a compound carries its elements' errors in proportion.", "Without spin–orbit coupling, which lowers free atoms of Tl, Pb, Bi and Po, the cohesive energy is too high.", "A label such as O1 counts that element's sites, in the structure's order.", "The formation energy is relative to bcc K, hcp Tl, bcc V and O₂ molecules.", "Our list of phases has no other structure of this formula, so none was compared.", "In a chromate or an alkali metal's vanadate, the gap in r²SCAN can be too wide, as four were by 15 to 23% in our tests."], "values": {"formation_energy_eV_per_atom": -2.311, "energy_above_hull_meV_per_atom": 14, "cohesive_energy_eV_per_atom": 5.24, "band_gap_eV": 2.74, "gap_is_direct": false, "least_direct_gap_eV": 2.94, "density_g_per_cm3": 4.19, "volume_Å3_per_atom": 17.49, "magnetic_order": "none", "formation_energy_with_spin_orbit_eV_per_atom": -2.292, "band_gap_with_spin_orbit_eV": 2.72, "least_direct_gap_with_spin_orbit_eV": 2.92, "dimensions_of_bonding": 3, "is_polar": false, "nearest_neighbours_Å": {"V–O": 1.63, "Tl–O": 2.69, "K–O": 2.78}, "neighbours": {"K": "8 O (6 at 2.78 to 2.91 and 2 at 3.38 Å) [2 more O at 3.63 Å]", "Tl": "6 O (2 at 2.69, 2 at 2.85 and 2 at 2.89 Å)", "V": "4 O (1 at 1.63, 1 at 1.65 and 2 at 1.80 Å) [VO₄ tetrahedron, uneven bonds]", "O1": "1 V at 1.63 Å, 1 Tl at 2.69 Å and 1 K at 2.78 Å", "O2": "1 V at 1.65 Å, 1 K at 2.81 Å and 2 Tl at 2.85 and 2.89 Å", "O3": "2 V at 1.80 Å (140° apart) and 2 K at 2.91 and 3.38 Å"}, "shortest_distances_of_other_pairs_Å": {"V–V": 3.39, "Tl–Tl": 3.66, "K–Tl": 3.69, "K–V": 3.72, "Tl–V": 3.83}, "lowest_mixture_of_other_formulas": [{"formula": "K3V5O14", "space_group": "P31m", "share_of_atoms": 0.55, "formation_energy_eV_per_atom": -2.544, "structure_is_from": "the Materials Project"}, {"formula": "Tl4V2O7", "space_group": "P-3m1", "share_of_atoms": 0.325, "formation_energy_eV_per_atom": -1.869, "structure_is_from": "the Materials Project"}, {"formula": "KVO3", "space_group": "Pbcm", "share_of_atoms": 0.125, "formation_energy_eV_per_atom": -2.543, "structure_is_from": "the Materials Project"}], "energy_above_that_mixture_meV_per_atom": 14}, "structure": {"cell": {"a": 11.062, "b": 11.318, "c": 5.627, "beta": 96.65}, "sites": [["K", "4e", 0, 0.1866, 0.25], ["Tl", "4e", 0, 0.6031, 0.25], ["V", "8f", 0.2121, 0.0835, 0.7701], ["O", "8f", 0.1369, 0.2048, 0.6953], ["O", "8f", 0.1404, 0.3905, 0.2068], ["O", "8f", 0.1677, 0.0277, 0.0473]], "relaxed_in": "r²SCAN", "before_relaxation": {"source": "a calculated one from the Alexandria database", "space_group": "C2/c", "cell": {"a": 11.381, "b": 11.419, "c": 5.829, "beta": 98.93}, "sites": [["K", "4e", 0, 0.188, 0.25], ["Tl", "4e", 0, 0.6034, 0.25], ["V", "8f", 0.2113, 0.0828, 0.7654], ["O", "8f", 0.1362, 0.2063, 0.6916], ["O", "8f", 0.1413, 0.3914, 0.1978], ["O", "8f", 0.1669, 0.0237, 0.0323]]}}, "notes_on_the_results": {"notes": ["Through its 6 O, Tl shares edges with 2 Tl, and corners with 6 V. Through its 4 O, V shares corners with 3 Tl and 2 V (V–O–V 140°). That count leaves out K.", "No moments survive from a start with parallel spins.", "The band gap is indirect, from a point near k = (0.22, 0, −0.5) to the zone-boundary point k = (0, 1, 0). The least direct gap lies at a point near k = (0.27, 0, 0.14). Here k is in the reciprocal axes of the conventional cell."]}, "run_times": {"relaxation_and_ground_state": ["The learned potential PET-OMat, first guess at the structure, which DFT may not use (20 atoms): 7 s on 4 vCPUs (AMD EPYC).", "Our DFT code, r²SCAN single point, 2 runs (20 atoms, 24 k-points): 12 s and 24 s (spin-polarised) on 4 vCPUs (Intel Xeon).", "Our DFT code, r²SCAN single point (20 atoms, 120 k-points): 5 s on 16 vCPUs (AMD EPYC).", "Our DFT code, r²SCAN relaxation (20 atoms, 24 k-points, 9 steps): 20 s on 16 vCPUs (Intel Xeon).", "Our DFT code, r²SCAN single point with band energies, 2 runs (20 atoms, 24 k-points): 9 s (bands at 28 k-points) and 23 s (bands at 65 k-points) on 16 vCPUs (Intel Xeon).", "Our DFT code, r²SCAN+SOC single point with band energies (20 atoms, 24 k-points, bands at 12 k-points): 30 s on 16 vCPUs (Intel Xeon).", "Together these used 26 vCPU-minutes."]}}